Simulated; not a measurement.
{"formula": "Ca2PtZn", "space_group": "P2_1/m", "property": "orbital make-up of the electronic states", "method": {"name": "r²SCAN, with Löwdin's projections of the states", "program": "our DFT code", "known_error": "In our tests on 61 crystals, our DFT code and VASP agreed within 0.05 eV on a centre and 1 point on a share nine times in ten, but another choice of orbitals often changes a share by 10 to 60% of itself, and typically moves a centre by 0.1 eV, or by 0.3 for an early metal's d and 0.7 for a metal's p."}, "notes": ["Our DFT code projects the states on free atoms' orbitals, made orthogonal by Löwdin's method, and our own script averages over energy, so counts and shares are approximate.", "A shell's centre is the mean energy of the middle 80% of its filled states, over all its element's atoms, and its marks are the means around their 10% and 90% points. Its count includes its share of the bonds, so a formally empty shell has one too.", "In our tests against measurement (in arXiv:1505.05245 and arXiv:2007.11150), r²SCAN put the d states of Zn and Cd 1.6 to 3.2 eV too high.", "Energies are from the Fermi level, and states are counted down to −12 eV, or −17 for Zn 3d. A shell may have gaps between its marks, so its centre is a mean and needn't be a level. Weight in a distant band can pull a mark far out, and the centre too.", "Densities of states are of both spins, and are converged to about 5%, except beside narrow peaks and in dips. Those at the Fermi level are averaged over about 0.1 eV, so beside a steep edge they take in its tail.", "The empty d shell of Ca is projected on for the shares, and not for the counts.", "The d shell of Ca is wide enough to take in part of the neighbours' states, so its weight at the Fermi level can be too high.", "These states are calculated without spin–orbit coupling, which would split Pt 5d."], "caution": "Some of these results are doubtful; see the notes after them.", "values": {"filled_shells": {"Pt 5d": {"electrons_per_atom": 9.5, "centre_eV": -3.16, "lower_mark_eV": -3.9, "upper_mark_eV": -2.5}, "Zn 3d": {"electrons_per_atom": 10.0, "centre_eV": -7.55, "lower_mark_eV": -7.6, "upper_mark_eV": -7.5}}, "states_at_the_fermi_level_per_eV_per_atom": 0.53, "mean_states_per_eV_per_atom_in_ranges_from_the_fermi_level": {"−1.5 to 0 eV": 0.32, "−0.3 to 0 eV": 0.46, "0 to 0.3 eV": 0.6, "0 to 1.5 eV": 0.74}, "shares_at_the_fermi_level_percent": {"Ca 3d": 43, "Pt 5d": 7, "the rest": 50}, "states_at_the_fermi_level_per_eV_per_atom_of_its_element": {"Ca 3d": 0.45, "Pt 5d": 0.15, "Zn 3d": 0.006}}, "structure": {"cell": {"a": 5.827, "b": 4.29, "c": 8.256, "beta": 109.31}, "sites": [["Ca", "2e", 0.1974, 0.25, 0.4224], ["Ca", "2e", 0.7296, 0.25, 0.9343], ["Pt", "2e", 0.1619, 0.25, 0.7806], ["Zn", "2e", 0.6462, 0.25, 0.2798]], "relaxed_in": "r²SCAN", "starting_structure": "a calculated one from the Open Quantum Materials Database"}, "ground_state": {"method": "r²SCAN", "program": "our DFT code", "energy_above_hull_meV_per_atom": 0, "magnetic_order": "none"}, "notes_on_the_results": {"notes": ["Within 1.5 eV of the Fermi level the density of states, per eV and atom and averaged over about 0.1 eV, is highest (0.88) at +1.35 eV. Within 1.5 eV of the Fermi level it is lowest (0.18) at −1.45 eV.", "The rest of the states lies in shells that aren't named, such as most elements' outer s, or in no orbital, as between the atoms. At the Fermi level it is so large that the named shells are a poor description. Most metals' empty p shells aren't projected on, so their neighbours' counts and shares take in part of that weight."]}, "run_times": {"this_property": ["Our DFT code, r²SCAN single point with density of states, 2 runs (8 atoms, 280 k-points, 1,620-point k-mesh for the density of states): 29 to 30 s each on 16 vCPUs (AMD EPYC).", "Of these, the runs added for the analysis of the shells (methods run: r²SCAN) used 7.7 vCPU-minutes.", "Of these, the runs added for the analysis of the Fermi level (methods run: r²SCAN) used 8.0 vCPU-minutes.", "A calculation may also rest on runs that weren't added for it."]}}